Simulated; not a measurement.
{"formula": "Ca2GeBr6", "space_group": "P-31m", "property": "spin–orbit splittings at the band edges", "method": {"name": "r²SCAN with spin–orbit coupling", "program": "dft", "known_error": "In our tests on 11 semiconductors with no atom heavier than tellurium, r²SCAN's split-off energies were typically 5% under the measured ones (in Carrier and Wei, arXiv:cond-mat/0403409), while its gaps are usually too narrow, and its spin splittings have had only one test against measurement (Sakano et al., arXiv:1205.3005)."}, "notes": ["The bands, and so the gap, were made self-consistent with spin–orbit coupling, with no atom moved.", "The crystal has an inversion, which with time reversal keeps every level twofold, so no band's spins are split.", "The remaining notes are on the crystal's structure and ground state.", "The gap of a halide in r²SCAN+rVV10 is typically 25 to 35% too narrow, by our tests."], "structure": {"cell": {"a": 7.189, "c": 6.266}, "sites": [["Ca", "2c", "1/3", "2/3", 0], ["Ge", "1a", 0, 0, 0], ["Br", "6k", 0.3263, 0, 0.2505]], "relaxed_in": "r²SCAN+rVV10", "starting_structure": "a calculated one from the Alexandria database"}, "values": {"r²SCAN_gap_without_the_coupling_eV": 3.71, "r²SCAN_gap_with_the_coupling_eV": 3.68, "valence_top_at": "A", "conduction_bottom_at": "A", "valence_spin_splitting_meV": 0, "valence_spin_splitting_coefficient_α_eV_Å": 0, "conduction_spin_splitting_meV": 0, "conduction_spin_splitting_coefficient_α_eV_Å": 0}, "ground_state": {"method": "r²SCAN+rVV10", "program": "dft", "energy_above_hull_meV_per_atom": 6, "magnetic_order": "none"}, "notes_on_the_results": {"notes": ["Without the coupling, the conduction edge at A has three levels within 288 meV. With it, the second pair of levels there lies 262 meV higher than the first, and the third 362 meV higher. The closest fit to one threefold level has a split-off energy of 135 meV, with the reverse of the coupling's sign in p orbitals. That doesn't count as a value, since unrelated levels can fit an energy so far under their spread by chance.", "Without the coupling, the valence edge isn't a threefold level that lies clear of the other bands, so it gets no split-off energy."]}, "run_times": {"this_property": ["r²SCAN single point, 2 runs (9 atoms): 8 s (4×4×4 k-mesh) and 10 s (150 k-points) on 4 vCPUs (Intel Xeon).", "r²SCAN single point with band energies, 2 runs (9 atoms, 4×4×4 k-mesh): 12 s (bands at 11 k-points) and 25 s (bands at 48 k-points) on 4 vCPUs (Intel Xeon).", "r²SCAN+SOC single point with band energies (9 atoms, 4×4×4 k-mesh, with a search for the band edges over many further k-points): 8 s on 16 vCPUs (Intel Xeon).", "Together these used 5.8 vCPU-minutes."]}}